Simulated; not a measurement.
{"formula": "Cs2AgHgF6", "space_group": "I4/mmm", "property": "relaxed structure and formation energy", "method": {"name": "r²SCAN", "program": "dft", "known_error": "On oxides and halides in our tests, it missed measured formation enthalpies by 0.07 eV per atom and volumes by 1% on average. Its competing phases and elements may have used any of our builds. Put on one zero, their energies agreed within 0.13 meV per atom in nine of ten, but about one magnetic run in fifty ended in another state."}, "notes": ["A learned potential took the relaxation's first steps, and DFT finished it. No distortion of lower symmetry was looked for, except any that an order of spins or orbitals brings, so the crystal may be unstable against one.", "The values with spin–orbit coupling rest on a further run, with no atom moved and the spins started along c. All the others leave it out.", "The hull is built from a list of measured and predicted phases of these elements, in the same method. Most of those were relaxed by a learned potential and then loosely by DFT, which in a few left the potential's cell as it was.", "In our tests the cohesive energies of 22 transition metals missed by 0.4 eV per atom on average, and a compound carries its elements' errors in proportion.", "A label such as F1 counts that element's sites, in the structure's order.", "The formation energy is relative to bcc Cs, fcc Ag, solid Hg and F₂ molecules.", "Our list of phases has no other structure of this formula, so none was compared.", "Its gap is called direct or indirect in the zone of the magnetic cell, which is twice as large as the crystal's primitive cell and folds its bands.", "r²SCAN can choose the wrong magnetic order, or give one to a crystal that really has none."], "caution": "Some of these results are doubtful; see the notes after them.", "structure": {"cell": {"a": 6.392, "c": 9.265}, "sites": [["Cs", "4d", 0, 0.5, 0.25], ["Ag", "2a", 0, 0, 0], ["Hg", "2b", 0, 0, 0.5], ["F", "4e", 0, 0, 0.273], ["F", "8h", 0.2331, 0.2331, 0]], "relaxed_in": "r²SCAN", "before_relaxation": {"source": "a calculated one from the Alexandria database", "space_group": "I4/mmm", "cell": {"a": 6.506, "c": 9.523}, "sites": [["Cs", "4d", 0, 0.5, 0.25], ["Ag", "2a", 0, 0, 0], ["Hg", "2b", 0, 0, 0.5], ["F", "4e", 0, 0, 0.2756], ["F", "8h", 0.2332, 0.2332, 0]]}}, "values": {"formation_energy_eV_per_atom": -2.14, "energy_above_hull_meV_per_atom": 4, "cohesive_energy_eV_per_atom": 3.14, "band_gap_eV": 0.78, "gap_is_direct": false, "least_direct_gap_eV": 0.87, "density_g_per_cm3": 6.04, "volume_Å3_per_atom": 18.93, "magnetic_order": "antiferromagnetic", "kind_of_order_is_decided_in_this_method": true, "net_moment_μB_per_formula_unit": 0.0, "formation_energy_with_spin_orbit_eV_per_atom": -2.137, "band_gap_with_spin_orbit_eV": 0.75, "dimensions_of_bonding": 3, "is_polar": false, "nearest_neighbours_Å": {"Hg–F": 2.1, "Ag–F": 2.11, "Cs–F": 3.2}, "neighbours": {"Cs": "12 F (4 at 3.20 and 8 at 3.24 Å) [CsF₁₂ cuboctahedron]", "Ag": "6 F (4 at 2.11 and 2 at 2.53 Å) [AgF₆ octahedron, uneven bonds]", "Hg": "6 F (2 at 2.10 and 4 at 2.41 Å, the nearest two 180° apart)", "F1": "1 Hg at 2.10 Å, 1 Ag at 2.53 Å (Hg–F–Ag 180°) and 4 Cs at 3.20 Å", "F2": "1 Ag at 2.11 Å, 1 Hg at 2.41 Å (Ag–F–Hg 180°) and 4 Cs at 3.24 Å"}, "shortest_distances_of_other_pairs_Å": {"Cs–Ag": 3.95, "Cs–Hg": 3.95}, "lowest_mixture_of_other_formulas": [{"formula": "CsAgF3", "space_group": "I4/mcm", "share_of_atoms": 0.5, "formation_energy_eV_per_atom": -2.085, "structure_is_from": "the Materials Project"}, {"formula": "CsHgF3", "space_group": "Pm-3m", "share_of_atoms": 0.5, "formation_energy_eV_per_atom": -2.203, "structure_is_from": "the Materials Project"}], "energy_above_that_mixture_meV_per_atom": 4}, "notes_on_the_results": {"notes": ["Through its 6 F, Ag shares corners with 6 Hg. Through its 6 F, Hg shares corners with 6 Ag. That count leaves out Cs.", "Without a U, the gap in r²SCAN of a compound with moments on an open d shell can be several times too narrow."]}, "run_times": {"relaxation_and_ground_state": ["The learned potential PET-MAD, first guess at the structure, which DFT may not use (10 atoms): 10 s on 4 vCPUs (AMD EPYC).", "r²SCAN single point, 8 runs: from 9 s (10 atoms, 5×5×5 k-mesh, light settings) to 25 s (20 atoms, 64 k-points, spin-polarised, light settings) on 4 vCPUs (Intel Xeon), summing to 2.2 min.", "r²SCAN single point, 4 runs (spin-polarised): from 6 s (20 atoms, 64 k-points, light settings) to 14 s (40 atoms, 32 k-points, light settings) on 16 vCPUs (AMD EPYC), summing to 38 s.", "r²SCAN relaxation (10 atoms, 5×5×5 k-mesh, spin-polarised, 6 steps): 6 s on 16 vCPUs (AMD EPYC).", "r²SCAN single point with band energies, 4 runs (20 atoms, spin-polarised): from 8 s (32 k-points, bands at 14 k-points) to 56 s (108 k-points, bands at 104 k-points) on 16 vCPUs, summing to 1.7 min.", "r²SCAN+SOC single point with band energies (20 atoms, 32 k-points, bands at 14 k-points): 72 s on 16 vCPUs (Intel Xeon).", "Together these used 68 vCPU-minutes."]}}